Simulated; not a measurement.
{"formula": "LaMgTe2", "space_group": "Amm2", "property": "relaxed structure and formation energy", "method": {"name": "r²SCAN+rVV10", "program": "dft"}, "notes": ["A learned potential took the relaxation's first steps, and DFT finished it. No distortion of lower symmetry was looked for, except any that an order of spins or orbitals brings, so the crystal may be unstable against one.", "The values with spin–orbit coupling rest on a further run, with no atom moved and the spins started along c. All the others leave it out.", "The hull is built from a list of measured and predicted phases of these elements, in the same method. Most of those were relaxed by a learned potential and then loosely by DFT, which in a few left the potential's cell as it was.", "A label such as Te1 counts that element's sites, in the structure's order.", "The formation energy is relative to double hcp La, hcp Mg and trigonal Te.", "Our list of phases has no other structure of this formula, so none was compared."], "caution": "Some of these results are doubtful; see the notes after them.", "values": {"formation_energy_eV_per_atom": -1.384, "energy_above_hull_meV_per_atom": 52, "cohesive_energy_eV_per_atom": 4.15, "band_gap_eV": 0.0, "states_at_fermi_level_per_eV_per_atom": 0.12, "unenhanced_sommerfeld_coefficient_mJ_per_K2_per_mol_of_atoms": 0.27, "density_g_per_cm3": 5.71, "volume_Å3_per_atom": 30.44, "magnetic_order": "antiferromagnetic", "kind_of_order_is_decided_in_this_method": true, "net_moment_μB_per_formula_unit": 0.0, "formation_energy_with_spin_orbit_eV_per_atom": -1.378, "band_gap_with_spin_orbit_eV": 0.0, "states_at_fermi_level_with_spin_orbit_per_eV_per_atom": 0.12, "dimensions_of_bonding": 3, "is_polar": true, "nearest_neighbours_Å": {"Mg–Te": 2.76, "La–Te": 3.2}, "neighbours": {"La": "7 Te (4 at 3.20, 2 at 3.35 and 1 at 3.77 Å) and 2 Mg at 3.57 Å", "Mg": "5 Te (1 at 2.76 and 4 at 3.11 Å) and 2 La at 3.57 Å", "Te1": "4 Mg at 3.11 Å and 3 La (2 at 3.35 and 1 at 3.77 Å)", "Te2": "1 Mg at 2.76 Å and 4 La at 3.20 Å"}, "lowest_mixture_of_other_formulas": [{"formula": "LaTe", "space_group": "Fm-3m", "share_of_atoms": 0.5, "formation_energy_eV_per_atom": -1.842, "structure_is_from": "the Materials Project"}, {"formula": "MgTe", "space_group": "P6_3mc", "share_of_atoms": 0.5, "formation_energy_eV_per_atom": -1.029, "structure_is_from": "the Materials Project"}], "energy_above_that_mixture_meV_per_atom": 52}, "structure": {"cell": {"a": 4.493, "b": 4.273, "c": 12.684}, "sites": [["La", "2a", 0, 0, 0], ["Mg", "2b", 0.5, 0, 0.2183], ["Te", "2a", 0, 0, 0.703], ["Te", "2b", 0.5, 0, 0.4361]], "relaxed_in": "r²SCAN+rVV10", "before_relaxation": {"source": "a calculated one from the Alexandria database", "space_group": "Amm2", "cell": {"a": 4.599, "b": 4.265, "c": 12.484}, "sites": [["La", "2a", 0, 0, 0], ["Mg", "2b", 0.5, 0, 0.2188], ["Te", "2a", 0, 0, 0.7068], ["Te", "2b", 0.5, 0, 0.4445]]}}, "notes_on_the_results": {"notes": ["The states at the Fermi level are averaged over about 0.1 eV. Its bands overlap so little that this average may be what gives it most of them, so they and the Sommerfeld coefficient are only rough.", "Through its 7 Te, La shares faces with 2 La, edges with 2 La and 6 Mg, and corners with 8 La and 4 Mg. Through its 5 Te, Mg shares edges with 6 La and 4 Mg, and corners with 4 La and 4 Mg (Mg–Te–Mg 173°).", "Only some starts reach its moments, and DFT often gives such a metal moments that the real one lacks, so this one's may not be real.", "It has no gap, as the valence and conduction bands overlap, by at least 0.07 eV.", "With spin–orbit coupling it has no gap, as the valence and conduction bands overlap by at least 0.10 eV. Without it there is none, as they overlap by at least 0.07 eV. The two overlaps come from different k-points, so a change in them needn't all be the coupling's.", "Its bands, in r²SCAN+rVV10, touch or overlap only slightly, and that functional can close a real gap."], "on_the_method": {"known_error": "On compounds with a large volume per atom in our tests, it missed measured formation enthalpies by 0.06 eV per atom and volumes by 1.7% on average. Its competing phases and elements may have used any of our builds. Put on one zero, their energies agreed within 0.13 meV per atom in nine of ten, but about one magnetic run in fifty ended in another state."}}, "run_times": {"relaxation_and_ground_state": ["The learned potential PET-MAD, first guess at the structure, which DFT may not use (4 atoms): 23 s on 4 vCPUs (Intel Xeon).", "r²SCAN+rVV10 single point, 8 runs: from 6 s (4 atoms, 270 k-points, light settings) to 22 s (8 atoms, 144 k-points, spin-polarised, light settings) on 4 vCPUs (AMD EPYC), summing to 1.9 min.", "r²SCAN+rVV10 single point, 4 runs (8 atoms, spin-polarised): from 10 s (144 k-points, light settings) to 63 s (880 k-points) on 16 vCPUs (AMD EPYC), summing to 95 s.", "r²SCAN+rVV10 relaxation, 4 runs (spin-polarised): from 13 s (4 atoms, 288 k-points, 6 steps) to 60 s (4 atoms, 1,760 k-points, 6 steps) on 16 vCPUs (AMD EPYC), summing to 2.3 min.", "r²SCAN+rVV10 single point with band energies, 3 runs (8 atoms, 880 k-points, spin-polarised): from 65 s (bands at 59 k-points) to 86 s (bands at 45 k-points) on 16 vCPUs (AMD EPYC), summing to 3.9 min.", "r²SCAN+rVV10 single point with density of states (8 atoms, 80 k-points, 640-point k-mesh for the density of states, spin-polarised): 43 s on 16 vCPUs (AMD EPYC).", "r²SCAN+rVV10+SOC single point with density of states (8 atoms, 80 k-points, 640-point k-mesh for the density of states): 64 s on 16 vCPUs (AMD EPYC).", "r²SCAN+rVV10+SOC single point with band energies (8 atoms, 80 k-points, bands at 14 k-points): 24 s on 16 vCPUs (AMD EPYC).", "Together these used 2.8 vCPU-hours."]}}